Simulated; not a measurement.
{"formula": "Zr2CAs", "space_group": "P6_3/mmc", "property": "plasma frequency and Fermi velocity", "method": {"name": "r²SCAN", "program": "The DFT code and BoltzTraP2 26.3.1", "known_error": "In our tests on 28 metals, its plasma frequencies missed the measured ones by 13% in the median and were mostly too high, most of all in the magnets Fe and FeSn, at 1.7 and 2.6 times the measured."}, "notes": ["BoltzTraP2 interpolated the bands from 160 irreducible k-points. The sums over the Fermi surface are at 300 K, without spin–orbit coupling. The plasma frequency is Drude's, unscreened. All electrons are taken to have one mean free path λ, which isn't calculated. Correlations that make electrons heavier are left out."], "structure": {"cell": {"a": 3.492, "c": 12.504}, "sites": [["Zr", "4f", "1/3", "2/3", 0.6008], ["C", "2a", 0, 0, 0], ["As", "2c", "1/3", "2/3", 0.25]], "relaxed_in": "r²SCAN", "starting_structure": "a calculated one, made by putting other elements into a structure from the Materials Project or the Crystallography Open Database and relaxing it with the learned potential PET-OMat"}, "values": {"plasma_frequency_eV": 4.19, "rms_fermi_velocity_1e5_m_per_s": 4.58, "resistivity_times_mean_free_path_1e-16_ohm_m2": 13.5, "lowest_plasma_frequency_eV": 2.48, "highest_plasma_frequency_eV": 4.82, "resistivity_times_mean_free_path_along_best_axis_1e-16_ohm_m2": 10.2, "resistivity_times_mean_free_path_along_worst_axis_1e-16_ohm_m2": 37.9}, "ground_state": {"method": "r²SCAN", "program": "dft", "energy_above_hull_meV_per_atom": 29, "magnetic_order": "none"}, "notes_on_the_results": {"notes": ["The plasma frequency is 4.82 eV in the ab plane and 2.48 along c, with a root mean square of 4.19. On their own k-mesh, these sums have 0.53 states per eV and atom at the Fermi level.", "The resistivity times λ is 10.2 × 10⁻¹⁶ Ω m² in the ab plane and 37.9 along c, with a harmonic mean of 13.5."]}, "run_times": {"this_property": ["r²SCAN single point with band energies, 2 runs (8 atoms, 484 k-points): 12 s (bands at 63 k-points) and 18 s (bands at 160 k-points) on 4 vCPUs (AMD EPYC).", "r²SCAN single point with band energies (8 atoms, 484 k-points, bands at 320 k-points): 11 s on 16 vCPUs (AMD EPYC).", "BoltzTraP2, band interpolation and Boltzmann transport, 2 runs (8 atoms, 6 bands): 6 s (63 irreducible k-points) and 6 s (160 irreducible k-points) on 4 vCPUs (AMD EPYC).", "Together these used 5.7 vCPU-minutes."]}}